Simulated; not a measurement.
{"material": "amorphous SiO₂/largely crystalline HfO₂ with an oxide layer of 50% Bi and 50% Ge", "family": "dipole layers between amorphous silica and largely crystalline hafnia", "design": {"dopant": "Ge", "codopant": "Bi", "share": 50}, "added_cations_1e14_per_cm2": {"Bi": 3.63, "Ge": 3.63}, "method": "Learned potentials made this structure. NEP89 quenched the two films, and PET-MAD relaxed them, and then, with every mass set to 25 u, melted the middle of the stack at 5000 K, held it at 3200 K for 4.5 ps, cooled it to 1400 K in 9 ps and then to 100 K, and relaxed it. r²SCAN at 500 eV (PAW, Γ point, dipole correction) then relaxed it for up to 12 steps, towards 0.12 eV/Å. Atoms tagged 0 stayed where the potentials put them, and those tagged 2 moved as one body. The undoped stacks' and crystalline oxides' values were calculated beforehand in the DFT code, with the same PAW files. A threshold shift is the vacuum step of a blank, which is the same stack with a layer of HfO₂, less this stack's.", "check_against_measurements": "This method missed its check: for six elements, differences between mean shifts were 0.32 V off, where 0.25 was allowed and predicting no change gives 0.44. That supports a large change's direction, and not its size. The other quantities are unchecked. No measured shift was compared for Bi. No measured shift was compared for Ge.", "limits": "There is no silicon channel, gate metal or fixed charge, and the layer was put at the interface by hand. The potentials have no explicit long-range electrostatics. PET-MAD's energies favour large dipoles more than r²SCAN's do, so it probably exaggerates differences between layers. The slab's free faces can set its gap. The melt's height is fixed by an assumed volume for each oxide, which the added thickness mostly repeats.", "note": "This is one small glass. Its step scatters from glass to glass by 0.6 to 1.2 V, depending on the layer, so only the mean of many is a prediction. A state's shares are as the DFT code divides it among the atoms, and another division would give other shares.", "zero_of_the_shifts": "The blank only adds HfO₂ to HfO₂, which should shift nothing, yet its vacuum step lies 0.26 ± 0.05 V from that of the stack with no layer, for an unknown cause. So the zero of these shifts is unsure by about that much, and those from the blank were mostly more negative than the measured ones.", "threshold_shift_of_all_cells_V": {"mean": -0.493, "standard_error": 0.067, "cells": 128, "mean_from_the_stack_with_no_layer": -0.228}, "r2SCAN": {"vacuum_step_hafnia_less_silica_eV": -1.551, "slab_gap_eV": 3.828, "highest_filled_state_shares": {"O": 0.84, "Si": 0.01, "Hf": 0.01, "Ge": 0.01, "Bi": 0.13}, "lowest_empty_state_shares": {"O": 0.45, "Si": 0.01, "Hf": 0.06, "Ge": 0.06, "Bi": 0.42}, "threshold_shift_V": -0.075, "largest_force_left_eV_per_angstrom": 0.102, "dopants": {"Bi": {"effective_coordination_number": 3.07, "oxygen_bond_angstrom": 2.139, "share_of_its_oxygens_on_Si": 0.64, "share_of_its_oxygens_on_Hf": 0.27}, "Ge": {"effective_coordination_number": 4.16, "oxygen_bond_angstrom": 1.789, "share_of_its_oxygens_on_Si": 0.25, "share_of_its_oxygens_on_Hf": 0.56}}, "Si_O_Si_bridges": 41, "oxygens_on_one_Si": 14, "O_O_bonds": 0}, "structure_from_the_learned_potentials": {"cell_angstrom": [10.5, 10.5, 30.0], "elements": "O Si O O O O O O O O O O O Si Si Si O O Si Si O O O O Si Si O Si Si O Si O Si O O O O Si O Si Si O O O Si O O O O O Si O O O O O O O Si O Si O Si O O Si Si Si Si O O O O Hf O O O Hf O O O Hf O O Hf O O Hf Hf O O Hf O O O O Hf O O O O Hf Hf O Hf O Hf Hf O Hf O O O Hf O O Hf O O Hf O O O Hf Hf O Hf O O O O Hf Hf O O Hf O O O O O Hf O O O Ge O O Bi O O O Bi O O Bi Ge O O O Bi Ge O O Ge O", "tags": "1001100011101111001100100000111001101100011111010110100111100001110011001211212221112211222111111221212222212112122211212211211122122112211122211111111111111111111111", "positions_angstrom": [[9.474, 7.581, 12.356], [8.002, 7.991, 6.342], [7.133, 3.147, 7.712], [7.973, 6.539, 9.792], [1.087, 6.618, 10.891], [8.863, 3.274, 5.805], [6.727, 7.056, 5.955], [1.797, 2.548, 8.791], [9.111, 10.383, 12.236], [4.922, 3.39, 12.001], [3.064, 8.026, 10.106], [3.029, 1.208, 6.877], [7.193, 8.788, 11.733], [5.308, 7.175, 13.941], [0.556, 3.621, 12.109], [5.678, 5.755, 17.621], [7.755, 9.486, 5.68], [6.931, 1.698, 5.456], [4.777, 5.008, 11.783], [3.906, 9.026, 15.598], [6.109, 5.636, 8.088], [7.339, 0.576, 7.816], [2.104, 3.277, 12.251], [2.779, 5.827, 8.693], [5.842, 5.8, 6.5], [6.678, 1.872, 8.583], [9.803, 2.257, 8.26], [6.895, 0.259, 6.257], [4.412, 8.812, 9.702], [1.206, 7.486, 13.484], [0.351, 6.665, 12.343], [10.271, 7.116, 8.473], [10.006, 3.238, 6.942], [2.513, 9.503, 14.908], [6.101, 0.538, 12.732], [5.298, 10.439, 6.259], [5.975, 5.332, 10.735], [5.826, 9.57, 12.115], [10.113, 4.796, 7.388], [2.876, 5.554, 7.093], [8.895, 7.682, 9.131], [7.071, 1.969, 10.136], [0.098, 3.612, 10.52], [4.297, 7.496, 15.167], [8.779, 8.893, 11.664], [10.185, 2.315, 12.719], [8.03, 8.326, 7.926], [3.407, 5.551, 11.156], [1.516, 6.285, 6.508], [5.041, 10.095, 15.134], [10.445, 0.809, 12.118], [4.183, 9.732, 8.425], [4.881, 9.857, 10.836], [0.881, 2.665, 6.293], [4.234, 6.1, 6.37], [9.293, 8.856, 10.143], [5.616, 4.495, 18.723], [4.984, 5.772, 13.194], [2.549, 6.492, 10.167], [3.01, 3.944, 6.9], [10.464, 6.344, 7.049], [6.355, 4.455, 5.685], [4.367, 0.51, 7.463], [0.081, 5.086, 12.73], [0.356, 1.032, 10.539], [6.387, 6.308, 9.521], [2.219, 2.569, 7.212], [7.271, 3.165, 6.1], [0.362, 2.342, 9.532], [5.568, 7.697, 9.531], [9.401, 7.14, 6.043], [5.075, 1.674, 8.365], [1.942, 7.145, 19.015], [9.114, 10.085, 24.116], [4.81, 6.748, 18.559], [1.82, 9.524, 18.981], [5.614, 8.622, 22.723], [9.051, 5.89, 20.353], [2.114, 0.845, 22.536], [2.115, 3.37, 22.725], [7.364, 0.879, 24.492], [5.543, 5.867, 20.475], [5.292, 2.61, 14.6], [3.811, 9.977, 20.483], [7.363, 7.503, 23.013], [3.862, 6.13, 24.484], [3.907, 7.242, 20.881], [1.884, 2.103, 16.689], [2.114, 10.087, 24.118], [3.865, 8.938, 24.544], [9.112, 0.839, 22.534], [5.672, 0.401, 20.434], [7.58, 9.946, 20.435], [7.289, 4.704, 20.607], [5.629, 1.858, 19.105], [0.161, 9.858, 20.619], [7.616, 8.577, 18.897], [3.864, 0.879, 24.488], [2.114, 8.62, 22.726], [7.304, 7.254, 20.58], [5.615, 6.096, 22.531], [3.846, 3.114, 19.272], [3.864, 2.254, 23.017], [9.114, 3.365, 22.728], [5.614, 4.839, 24.113], [7.361, 3.689, 24.543], [3.862, 7.506, 23.015], [0.225, 3.402, 19.082], [7.363, 8.937, 24.54], [3.679, 8.489, 19.046], [0.394, 1.979, 20.794], [0.365, 3.686, 24.543], [6.826, 2.94, 17.003], [5.615, 10.088, 24.116], [9.116, 8.616, 22.725], [0.361, 6.127, 24.493], [9.148, 0.719, 20.365], [3.746, 1.938, 20.911], [9.117, 6.089, 22.532], [2.031, 0.552, 20.407], [2.108, 6.094, 22.534], [3.864, 3.689, 24.543], [5.71, 9.334, 18.983], [2.136, 5.743, 20.456], [0.363, 7.5, 23.018], [2.336, 2.435, 14.85], [7.373, 3.208, 19.11], [9.517, 7.538, 18.972], [0.364, 8.936, 24.544], [7.363, 6.13, 24.484], [6.853, 7.116, 14.398], [2.114, 4.838, 24.116], [7.363, 2.252, 23.018], [0.415, 7.23, 20.978], [5.242, 5.138, 16.204], [0.364, 2.251, 23.017], [5.614, 3.372, 22.722], [10.108, 8.983, 15.34], [9.028, 4.569, 18.806], [0.279, 4.792, 20.624], [5.616, 0.846, 22.536], [9.114, 4.837, 24.117], [0.362, 0.877, 24.488], [9.077, 2.068, 18.873], [7.157, 6.417, 17.643], [0.999, 9.094, 14.205], [8.33, 0.642, 15.63], [1.014, 10.416, 12.981], [6.884, 2.378, 12.176], [0.648, 0.582, 16.574], [7.434, 1.974, 20.871], [3.914, 2.826, 17.142], [3.474, 1.936, 13.274], [5.031, 8.432, 12.94], [2.17, 4.275, 19.064], [6.441, 0.353, 16.546], [5.32, 3.34, 16.165], [7.45, 8.78, 16.78], [3.74, 9.075, 17.174], [0.578, 3.405, 17.129], [8.277, 7.093, 15.856], [9.598, 10.366, 16.534], [3.973, 4.644, 20.715], [2.216, 1.754, 18.795], [0.566, 8.351, 19.577], [9.091, 10.022, 18.255]]}, "structure_after_r2SCAN": {"cell_angstrom": [10.5, 10.5, 30.0], "elements": "O Si O O O O O O O O O O O Si Si Si O O Si Si O O O O Si Si O Si Si O Si O Si O O O O Si O Si Si O O O Si O O O O O Si O O O O O O O Si O Si O Si O O Si Si Si Si O O O O Hf O O O Hf O O O Hf O O Hf O O Hf Hf O O Hf O O O O Hf O O O O Hf Hf O Hf O Hf Hf O Hf O O O Hf O O Hf O O Hf O O O Hf Hf O Hf O O O O Hf Hf O O Hf O O O O O Hf O O O Ge O O Bi O O O Bi O O Bi Ge O O O Bi Ge O O Ge O", "tags": "1001100011101111001100100000111001101100011111010110100111100001110011001211212221112211222111111221212222212112122211212211211122122112211122211111111111111111111111", "positions_angstrom": [[9.512, 7.604, 12.367], [8.002, 7.991, 6.342], [7.133, 3.147, 7.712], [7.985, 6.53, 9.79], [1.099, 6.646, 10.872], [8.863, 3.274, 5.805], [6.727, 7.056, 5.955], [1.797, 2.548, 8.791], [9.141, 10.392, 12.239], [4.908, 3.408, 12.002], [3.084, 8.038, 10.098], [3.029, 1.208, 6.877], [7.221, 8.791, 11.744], [5.358, 7.187, 13.933], [0.563, 3.645, 12.088], [5.746, 5.758, 17.606], [7.755, 9.486, 5.68], [6.931, 1.698, 5.456], [4.781, 5.028, 11.786], [3.983, 9.048, 15.589], [6.109, 5.636, 8.088], [7.339, 0.576, 7.816], [2.104, 3.269, 12.222], [2.779, 5.827, 8.693], [5.842, 5.8, 6.5], [6.678, 1.872, 8.583], [9.803, 2.257, 8.26], [6.895, 0.259, 6.257], [4.436, 8.819, 9.7], [1.273, 7.532, 13.448], [0.396, 6.699, 12.337], [10.271, 7.116, 8.473], [10.006, 3.238, 6.942], [2.626, 9.54, 14.834], [6.136, 0.554, 12.715], [5.298, 10.439, 6.259], [5.979, 5.342, 10.737], [5.858, 9.583, 12.11], [10.113, 4.796, 7.388], [2.876, 5.554, 7.093], [8.895, 7.682, 9.131], [7.066, 1.993, 10.135], [0.094, 3.64, 10.503], [4.374, 7.512, 15.183], [8.805, 8.904, 11.668], [10.172, 2.351, 12.706], [8.03, 8.326, 7.926], [3.411, 5.575, 11.166], [1.516, 6.285, 6.508], [5.144, 10.099, 15.155], [10.456, 0.84, 12.122], [4.183, 9.732, 8.425], [4.914, 9.859, 10.831], [0.881, 2.665, 6.293], [4.234, 6.1, 6.37], [9.301, 8.855, 10.141], [5.683, 4.503, 18.711], [5.008, 5.788, 13.195], [2.562, 6.508, 10.161], [3.01, 3.944, 6.9], [10.464, 6.344, 7.049], [6.355, 4.455, 5.685], [4.367, 0.51, 7.463], [0.134, 5.12, 12.716], [0.354, 1.058, 10.542], [6.396, 6.31, 9.519], [2.219, 2.569, 7.212], [7.271, 3.165, 6.1], [0.359, 2.357, 9.529], [5.589, 7.704, 9.52], [9.401, 7.14, 6.043], [5.075, 1.674, 8.365], [1.996, 7.138, 19.007], [9.165, 10.072, 24.113], [4.861, 6.748, 18.535], [1.879, 9.524, 18.996], [5.665, 8.608, 22.72], [9.105, 5.884, 20.356], [2.165, 0.831, 22.533], [2.166, 3.356, 22.721], [7.416, 0.865, 24.489], [5.603, 5.87, 20.466], [5.355, 2.615, 14.577], [3.872, 9.982, 20.472], [7.414, 7.49, 23.009], [3.913, 6.116, 24.481], [3.957, 7.236, 20.867], [1.953, 2.136, 16.678], [2.165, 10.073, 24.114], [3.916, 8.924, 24.541], [9.163, 0.826, 22.53], [5.733, 0.4, 20.43], [7.645, 9.949, 20.414], [7.341, 4.7, 20.598], [5.682, 1.853, 19.102], [0.21, 9.856, 20.619], [7.672, 8.572, 18.89], [3.915, 0.866, 24.484], [2.165, 8.606, 22.722], [7.353, 7.249, 20.576], [5.666, 6.082, 22.528], [3.907, 3.117, 19.263], [3.915, 2.241, 23.014], [9.165, 3.351, 22.725], [5.665, 4.825, 24.11], [7.412, 3.676, 24.54], [3.914, 7.492, 23.011], [0.283, 3.407, 19.085], [7.414, 8.924, 24.536], [3.738, 8.496, 19.032], [0.456, 1.98, 20.787], [0.416, 3.673, 24.54], [6.878, 2.918, 16.994], [5.666, 10.074, 24.113], [9.167, 8.603, 22.722], [0.412, 6.114, 24.49], [9.206, 0.72, 20.37], [3.798, 1.938, 20.904], [9.168, 6.075, 22.529], [2.095, 0.558, 20.402], [2.159, 6.08, 22.531], [3.916, 3.675, 24.539], [5.766, 9.34, 18.979], [2.207, 5.748, 20.453], [0.414, 7.486, 23.015], [2.382, 2.483, 14.837], [7.435, 3.205, 19.095], [9.568, 7.539, 18.989], [0.416, 8.922, 24.541], [7.414, 6.117, 24.481], [6.914, 7.129, 14.363], [2.165, 4.824, 24.113], [7.414, 2.238, 23.015], [0.484, 7.233, 20.979], [5.33, 5.135, 16.186], [0.415, 2.238, 23.014], [5.665, 3.358, 22.719], [10.209, 8.985, 15.345], [9.085, 4.567, 18.814], [0.338, 4.804, 20.616], [5.668, 0.832, 22.532], [9.165, 4.823, 24.113], [0.413, 0.863, 24.485], [9.138, 2.061, 18.867], [7.228, 6.419, 17.634], [1.084, 9.13, 14.19], [8.425, 0.628, 15.623], [1.045, 10.479, 12.996], [6.884, 2.415, 12.175], [0.739, 0.589, 16.577], [7.481, 1.971, 20.862], [3.979, 2.854, 17.13], [3.483, 1.954, 13.244], [5.063, 8.449, 12.943], [2.232, 4.281, 19.076], [6.535, 0.35, 16.545], [5.385, 3.341, 16.14], [7.494, 8.78, 16.78], [3.766, 9.098, 17.164], [0.642, 3.421, 17.14], [8.331, 7.112, 15.829], [9.694, 10.364, 16.534], [4.045, 4.641, 20.704], [2.292, 1.755, 18.781], [0.622, 8.35, 19.575], [9.169, 10.008, 18.238]]}, "run_times": ["melt and quench of 2 cells with the learned potential PET-MAD, 64 runs (166 atoms): 2,166 to 7,622 s each on 4 vCPUs (AMD EPYC, Intel Xeon).", "r²SCAN relaxation, 128 runs (166 atoms): 136 to 1,329 s each on 16 vCPUs (AMD EPYC, Intel Xeon).", "HSE06 single point, 4 runs (166 atoms): 404 to 640 s each on 16 vCPUs (AMD EPYC, Intel Xeon)."]}